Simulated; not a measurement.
{"formula": "Na3AgF7", "space_group": "Cm", "property": "refractive index and optical absorption", "method": {"name": "r²SCAN by independent particles, moved to HSE06's gap, without excitons, local fields, phonons or spin–orbit coupling", "program": "dft", "known_error": "We have no test on magnets, and in our tests on 54 other crystals with direct gaps over 1.2 eV, it missed the refractive index measured below the gap by 3% on average."}, "notes": ["The onsets share the error of HSE06's gap. We have no test on such magnets, and in our tests on 44 magnetic insulators of 3d metals HSE06 missed the measured gap by 0.7 eV on average.", "The remaining notes are on the crystal's structure and ground state.", "r²SCAN can choose the wrong magnetic order, or give one to a crystal that really has none."], "caution": "Some of these results are doubtful; see the notes after them.", "structure": {"cell": {"a": 7.947, "b": 7.407, "c": 6.041, "beta": 122.16}, "sites": [["Na", "2a", 0, 0, 0], ["Na", "4b", 0.0047, 0.2719, 0.5417], ["Ag", "2a", 0.4945, 0, 0.0344], ["F", "2a", 0.3409, 0, 0.233], ["F", "2a", 0.6682, 0, 0.8643], ["F", "2a", 1.0007, 0, 0.6465], ["F", "4b", 0.1387, 0.3028, 0.2743], ["F", "4b", 0.3546, 0.1932, 0.7882]], "relaxed_in": "r²SCAN", "starting_structure": "a calculated one from the Alexandria database"}, "values": {"refractive_index_at_long_wavelengths": 1.99, "electronic_permittivity": 3.97, "refractive_index_at_589_nm": 2.08, "refractive_index_at_589_nm_by_polarisation": {"at 50° from a": 1.89, "at 18° from c": 2.08, "along b": 2.27}, "birefringence_at_long_wavelengths": 0.463, "birefringence_at_589_nm": 0.381, "abbe_number": null, "onset_of_direct_absorption_at_1_per_μm_eV": 1.22, "onset_above_band_gap_eV": 0.04, "onset_of_direct_absorption_at_10_per_μm_eV": 1.25, "direct_absorption_at_589_nm_per_μm": 9.0, "efficiency_of_an_ideal_solar_cell_0.5_μm_thick_by_direct_absorption_percent": 27.4}, "ground_state": {"method": "r²SCAN", "program": "dft", "energy_above_hull_meV_per_atom": 36, "magnetic_order": "antiferromagnetic"}, "notes_on_the_results": {"notes": ["Every transition is moved up by 0.91 eV, which makes the least direct gap 1.22 eV, as in HSE06. The band gap in HSE06 is 1.18 eV, and without phonons nothing is absorbed between the two.", "The transition across r²SCAN's least direct gap is forbidden or nearly so: its Kane energy 2|p|²/m is under 0.01 eV. No transition at that point up to 3.0 eV higher has a mean Kane energy of 1 eV. But absorption is strong just above that gap, so the transition across the least direct gap doesn't describe the edge.", "The polarisations' onsets lie close together: their spread, from where one reaches 1 per μm to where all do, is 0.01 eV.", "Up to 8 eV, the mean ε₂, smoothed by 0.1 eV, has 6 peaks, of which the lowest in energy and the most prominent are 3.5 at 1.3 eV, 2.7 at 1.7 eV, 4.3 at 3.4 eV and 5.6 at 5.4 eV.", "Light of 589 nm lies above the direct gap, so the index there is the real part of a complex one, which we haven't tested and which can change fast with the wavelength. The mean index doesn't rise from 656 nm to 486, where it is 1.77 and 1.64, so it has no Abbe number.", "Sunlight (AM1.5G) offers 41.0 mA/cm² above the band gap of 1.18 eV, of which a film 500 nm thick on a mirror, with no reflection at its front, absorbs 33.8. With only the radiative loss of a perfect absorber with that gap, a film's efficiency would be 27.4%. That is as uncertain as the absorption near the edge.", "The shift exceeds the gap that it corrects, so the strength of the absorption near the edge is uncertain. Where that absorption is strong, the index is uncertain too, even at long wavelengths. In a magnet one shift for all transitions is crude, and those within an ion's own shell, which colour many such crystals, are missing.", "The remaining notes are on the crystal's structure and ground state.", "Without a U, the gap in r²SCAN of a compound with moments on an open d shell can be several times too narrow."]}, "run_times": {"this_property": ["HSE06 single point with band energies (22 atoms, 24 k-points, bands at 4 k-points, spin-polarised): 63 s on 16 vCPUs (Intel Xeon).", "r²SCAN single point with independent-particle optics (22 atoms, 144 k-points, 72-point k-mesh for the optics, 161 bands, k·p interpolation between the k-points, spin-polarised): 38 s on 16 vCPUs (AMD EPYC).", "r²SCAN single point with independent-particle optics (22 atoms, 144 k-points, 1 k-point for the optics, 26 empty bands, spin-polarised): 50 s on 16 vCPUs (AMD EPYC).", "Together these used 40 vCPU-minutes."]}}